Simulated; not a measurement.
{"formula": "BaSnGeO5", "space_group": "C2/c", "property": "band gap under pressure", "method": {"name": "r²SCAN, from cells of slightly less and more volume with the shape and atoms relaxed, at 0 K", "program": "dft", "known_error": "In our tests of r²SCAN on nine mostly stiff crystals without moments, the gap's dE/d ln V was on average 1.0 eV from the measured one and its dE/dP 7 meV per GPa, though a soft crystal's error per GPa can be many times that."}, "notes": ["The slopes leave out spin–orbit coupling, which can change them.", "The remaining notes are on the crystal's structure and ground state.", "The gap in r²SCAN is typically 20 to 30% too narrow, by our tests."], "caution": "Some of these results are doubtful; see the notes after them.", "structure": {"cell": {"a": 7.101, "b": 9.57, "c": 7.412, "beta": 113.46}, "sites": [["Ba", "4e", 0, 0.3382, 0.25], ["Sn", "4a", 0, 0, 0], ["Ge", "4e", 0, 0.6918, 0.25], ["O", "4e", 0, 0.0688, 0.25], ["O", "8f", 0.096, 0.2026, 0.6099], ["O", "8f", 0.1896, 0.4205, 0.9142]], "relaxed_in": "r²SCAN", "starting_structure": "a calculated one from the Alexandria database"}, "values": {"gap_slope_with_pressure_meV_per_GPa": 75.1, "gap_slope_with_log_volume_eV": -8.54, "least_direct_gap_slope_with_log_volume_eV": -8.09, "hydrostatic_bulk_modulus_GPa": 114}, "ground_state": {"method": "r²SCAN", "program": "dft", "energy_above_hull_meV_per_atom": 19, "band_gap_eV": 3.01, "band_gap_with_spin_orbit_eV": 3.02, "magnetic_order": "none"}, "notes_on_the_results": {"notes": ["With 2% less and more volume (steps of 0.02 in ln V), and the shape and atoms relaxed, the pressure changes by +2.37 and −2.18 GPa, which is a bulk modulus of 114 GPa. Each 1% of volume changes a by 0.50%, b by 0.20% and c by 0.40%, and the angles too.", "The r²SCAN gap changes by +169 meV when squeezed and by −172 meV when stretched, so dE/d ln V is −8.54 eV and dE/dP is 75.1 meV per GPa.", "The least direct gap changes by +161 meV when squeezed and by −163 meV when stretched, so its dE/d ln V is −8.09 eV and its dE/dP is 71.0 meV per GPa.", "Its elastic constants didn't settle whether the structure is mechanically stable, and these results are for it with its symmetry kept."]}, "run_times": {"this_property": ["r²SCAN relaxation in a fixed cell, 7 runs (16 atoms, 180 k-points): from 10 s (1 step) to 19 s (5 steps) on 16 vCPUs (AMD EPYC), summing to 1.9 min.", "r²SCAN single point with band energies, 3 runs (16 atoms, 45 k-points, bands at 58 k-points): 10 s each on 16 vCPUs (AMD EPYC), summing to 30 s.", "Together these used 38 vCPU-minutes."]}}